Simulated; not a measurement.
{"formula": "SrRhC2", "space_group": "Amm2", "property": "orbital make-up of the electronic states", "method": {"name": "r²SCAN, with Löwdin's projections of the states", "program": "our DFT code", "known_error": "In our tests on 61 crystals, our DFT code and VASP agreed within 0.05 eV on a centre and 1 point on a share nine times in ten, but another choice of orbitals often changes a share by 10 to 60% of itself, and typically moves a centre by 0.1 eV, or by 0.3 for an early metal's d and 0.7 for a metal's p."}, "notes": ["Our DFT code projects the states on free atoms' orbitals, made orthogonal by Löwdin's method, and our own script averages over energy, so counts and shares are approximate.", "A shell's centre is the mean energy of the middle 80% of its filled states, over all its element's atoms, and its marks are the means around their 10% and 90% points. Its count includes its share of the bonds, so a formally empty shell has one too.", "Energies are from the Fermi level, and states are counted down to −12 eV, or −17 for C 2p. A shell may have gaps between its marks, so its centre is a mean and needn't be a level. Weight in a distant band can pull a mark far out, and the centre too.", "Densities of states are of both spins, and are converged to about 5%, except beside narrow peaks and in dips. Those at the Fermi level are averaged over about 0.1 eV, so beside a steep edge they take in its tail.", "The rest of the states lies in shells that aren't named, such as most elements' outer s, or in no orbital, as between the atoms. Most metals' empty p shells aren't projected on, so their neighbours' counts and shares take in part of that weight.", "The empty d shell of Sr is projected on for the shares, and not for the counts.", "The d shell of Sr is wide enough to take in part of the neighbours' states, so its weight at the Fermi level can be too high."], "structure": {"cell": {"a": 4.195, "b": 4.722, "c": 6.28}, "sites": [["Sr", "2a", 0, 0, 0], ["Rh", "2b", 0.5, 0, 0.3763], ["C", "4e", 0.5, 0.1419, 0.7017]], "relaxed_in": "r²SCAN", "starting_structure": "a calculated one from the Alexandria database"}, "values": {"filled_shells": {"Rh 4d": {"electrons_per_atom": 8.2, "centre_eV": -2.7, "lower_mark_eV": -6.1, "upper_mark_eV": -0.9}, "C 2p": {"electrons_per_atom": 3.3, "centre_eV": -4.78, "lower_mark_eV": -9.5, "upper_mark_eV": -1.3}}, "states_at_the_fermi_level_per_eV_per_atom": 0.21, "mean_states_per_eV_per_atom_in_ranges_from_the_fermi_level": {"−1.5 to 0 eV": 0.49, "−0.3 to 0 eV": 0.24, "0 to 0.3 eV": 0.31, "0 to 1.5 eV": 0.26}, "shares_at_the_fermi_level_percent": {"Rh 4d": 51, "C 2p": 28, "Sr 4d": 11, "the rest": 11}, "states_at_the_fermi_level_per_eV_per_atom_of_its_element": {"Sr 4d": 0.09, "Rh 4d": 0.43, "C 2p": 0.12}}, "ground_state": {"method": "r²SCAN", "program": "our DFT code", "energy_above_hull_meV_per_atom": 30, "magnetic_order": "none"}, "notes_on_the_results": {"notes": ["Within 1.5 eV of the Fermi level the density of states, per eV and atom and averaged over about 0.1 eV, is highest (0.82) at −1.30 eV. Within 1.5 eV of the Fermi level it is lowest (0.18) at +0.70 eV."]}, "run_times": {"this_property": ["Our DFT code, r²SCAN single point with density of states, 2 runs (4 atoms, 900 k-points, 4,624-point k-mesh for the density of states): 40 to 44 s each on 4 vCPUs (AMD EPYC).", "Of these, the runs added for the analysis of the shells (methods run: r²SCAN) used 2.9 vCPU-minutes.", "Of these, the runs added for the analysis of the Fermi level (methods run: r²SCAN) used 2.7 vCPU-minutes.", "A calculation may also rest on runs that weren't added for it."]}}